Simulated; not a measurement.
{"material": "amorphous SiO₂/largely crystalline HfO₂ with an oxide layer of 75% Dy and 25% Lu", "family": "dipole layers between amorphous silica and largely crystalline hafnia", "design": {"dopant": "Dy", "codopant": "Lu", "share": 25}, "added_cations_1e14_per_cm2": {"Dy": 5.44, "Lu": 1.81}, "method": "Learned potentials made this structure. NEP89 quenched the two films, and PET-MAD relaxed them, and then, with every mass set to 25 u, melted the middle of the stack at 5000 K, held it at 3200 K for 4.5 ps, cooled it to 1400 K in 9 ps and then to 100 K, and relaxed it. r²SCAN in our DFT code at 500 eV (PAW, Γ point, dipole correction) then relaxed it for up to 12 steps, towards 0.12 eV/Å. Atoms tagged 0 stayed where the potentials put them, and those tagged 2 moved as one body. The undoped stacks' and crystalline oxides' values were calculated beforehand in our DFT code, with the same PAW files. A threshold shift is the vacuum step of a blank, which is the same stack with a layer of HfO₂, less this stack's. The learned potential is poor for open 4f shells, so it melted Y in place of Dy, and only the DFT relaxation tells the two apart. There Dy is trivalent, with its 4f electrons held in the core, so their levels are left out of the gap.", "check_against_measurements": "This method missed its check: for six elements, differences between mean shifts were 0.32 V off, where 0.25 was allowed and predicting no change gives 0.44. That supports a large change's direction, and not its size. The other quantities are unchecked. Measured with Dy alone, in other stacks: about −0.25 V from a 1 nm cap, of which an unknown share reached the interface (Van Elshocht et al., Journal of Vacuum Science and Technology B 27, 209, 2009). No measured shift was compared for Lu.", "limits": "There is no silicon channel, gate metal or fixed charge, and the layer was put at the interface by hand. The potentials have no explicit long-range electrostatics. PET-MAD's energies favour large dipoles more than r²SCAN's do, so it probably exaggerates differences between layers. The slab's free faces can set its gap. The melt's height is fixed by an assumed volume for each oxide, which the added thickness mostly repeats.", "note": "This is one small glass. Its step scatters from glass to glass by 0.6 to 1.2 V, depending on the layer, so only the mean of many is a prediction. A state's shares are as our DFT code divides it among the atoms, and another division would give other shares.", "caution": "Some of these results are doubtful; see the notes after them.", "zero_of_the_shifts": "The blank only adds HfO₂ to HfO₂, which should shift nothing, yet its vacuum step lies 0.26 ± 0.05 V from that of the stack with no layer, for an unknown cause. So the zero of these shifts is unsure by about that much, and those from the blank were mostly more negative than the measured ones.", "threshold_shift_of_all_cells_V": {"mean": -0.38, "standard_error": 0.07, "cells": 128, "mean_from_the_stack_with_no_layer": -0.116}, "r2SCAN": {"vacuum_step_hafnia_less_silica_eV": -0.329, "slab_gap_eV": 3.751, "highest_filled_state_shares": {"Si": 0.0, "O": 0.94, "Hf": 0.05, "Dy": 0.0, "Lu": 0.0}, "lowest_empty_state_shares": {"Si": 0.09, "O": 0.63, "Hf": 0.05, "Dy": 0.23, "Lu": 0.0}, "threshold_shift_V": -1.466, "largest_force_left_eV_per_angstrom": 0.092, "dopants": {"Dy": {"effective_coordination_number": 5.01, "oxygen_bond_angstrom": 2.235, "share_of_its_oxygens_on_Si": 0.42, "share_of_its_oxygens_on_Hf": 0.62}, "Lu": {"effective_coordination_number": 4.5, "oxygen_bond_angstrom": 2.179, "share_of_its_oxygens_on_Si": 0.0, "share_of_its_oxygens_on_Hf": 1.0}}, "Si_O_Si_bridges": 43, "oxygens_on_one_Si": 10, "O_O_bonds": 0}, "structure_from_the_learned_potentials": {"cell_angstrom": [10.5, 10.5, 29.0], "elements": "Si O O Si O O Si O O O O O O O O O O O Si Si O Si O O O O Si Si O O Si O O Si Si O Si O Si Si O O O O Si Si O O O O O O O Si Si O O O Si Si Si O O Si O O O Si O O O Si O O O O Hf O O O O Hf O O O O Hf O O O O O O Hf O Hf O O Hf O O O O Hf Hf Hf Hf Hf O Hf Hf Hf Hf O Hf Hf Hf O Hf O O O O Hf O Hf O O O O O O O O O O Hf O O Hf O Hf O O O Dy O O Lu Dy O O O Lu Dy Dy O Dy Dy O O O O O", "tags": "00100110100011011001000010011011101100100111100001101101110010010111010111121121111211222212122221221222112121112122112211122111221212221122211211111111111111111111", "positions_angstrom": [[9.808, 4.388, 5.991], [6.827, 3.411, 7.785], [9.718, 6.415, 12.052], [0.954, 9.727, 6.439], [6.502, 7.398, 5.443], [4.978, 6.768, 9.821], [3.03, 4.509, 9.157], [2.878, 5.903, 8.347], [8.58, 7.419, 9.8], [0.759, 0.532, 5.453], [5.803, 4.938, 5.995], [9.678, 7.114, 7.447], [7.376, 4.646, 18.401], [4.296, 0.972, 11.484], [9.866, 4.404, 7.606], [3.019, 8.287, 9.296], [9.257, 9.491, 12.091], [4.779, 7.23, 7.28], [6.358, 0.833, 6.427], [8.705, 0.175, 11.185], [8.28, 4.0, 5.597], [10.03, 7.358, 5.883], [0.396, 3.266, 5.498], [7.738, 0.859, 7.325], [3.862, 6.831, 14.595], [0.888, 8.255, 5.757], [6.811, 3.658, 6.189], [9.97, 6.928, 10.523], [2.263, 9.855, 11.21], [4.859, 0.7, 7.143], [0.087, 4.217, 9.01], [2.518, 7.274, 11.849], [9.474, 1.557, 11.912], [3.263, 0.778, 7.577], [5.832, 3.397, 9.059], [3.502, 4.794, 10.744], [3.914, 7.117, 8.623], [10.159, 9.804, 7.461], [5.861, 1.472, 11.311], [6.037, 6.415, 6.638], [4.265, 3.652, 8.604], [6.001, 9.097, 15.49], [6.136, 4.518, 10.206], [1.646, 3.755, 8.97], [5.038, 5.522, 10.853], [0.844, 1.93, 6.304], [7.196, 6.24, 7.797], [6.655, 10.052, 5.446], [10.175, 5.834, 5.317], [1.639, 1.844, 11.205], [0.033, 5.617, 9.779], [2.39, 1.992, 6.866], [0.561, 8.087, 10.339], [2.843, 0.789, 10.761], [7.415, 8.677, 5.84], [7.08, 0.332, 11.454], [9.958, 3.051, 9.94], [3.104, 0.923, 9.175], [9.21, 0.554, 7.972], [8.287, 7.394, 8.215], [0.169, 2.541, 11.305], [6.299, 2.237, 5.582], [8.869, 8.301, 5.196], [2.133, 8.319, 10.696], [10.222, 1.77, 7.503], [6.743, 6.207, 15.556], [5.989, 1.961, 9.761], [8.076, 6.947, 16.266], [7.6, 8.695, 7.482], [9.041, 0.317, 9.59], [2.43, 9.941, 7.107], [9.917, 5.074, 12.983], [7.432, 7.519, 17.702], [4.729, 8.938, 19.31], [5.455, 0.143, 17.596], [6.261, 9.058, 23.793], [9.913, 1.436, 16.78], [1.086, 5.675, 17.476], [2.763, 9.06, 23.795], [3.506, 8.87, 16.801], [0.343, 3.87, 12.249], [0.327, 4.514, 16.042], [2.165, 7.58, 19.226], [4.508, 6.655, 21.791], [4.945, 3.873, 17.01], [2.429, 4.486, 15.448], [4.506, 2.657, 23.367], [9.759, 6.619, 23.752], [1.01, 9.379, 21.982], [2.76, 3.806, 23.804], [9.248, 3.084, 15.838], [6.257, 1.364, 23.738], [8.381, 0.412, 14.776], [2.76, 10.494, 22.262], [1.002, 1.409, 21.782], [6.262, 10.495, 22.265], [4.506, 1.404, 21.781], [0.458, 5.494, 14.173], [9.761, 10.499, 22.268], [9.761, 9.062, 23.8], [9.782, 2.081, 18.779], [4.511, 9.377, 21.976], [8.01, 1.408, 21.786], [4.511, 7.911, 23.372], [2.069, 10.174, 16.202], [4.054, 7.106, 19.798], [1.007, 2.657, 23.372], [6.782, 0.443, 16.012], [6.254, 3.806, 23.795], [0.978, 5.751, 19.497], [8.102, 6.235, 19.461], [1.316, 1.872, 19.393], [8.012, 7.911, 23.372], [6.1, 5.863, 20.162], [6.258, 5.246, 22.271], [2.758, 5.246, 22.277], [8.035, 1.221, 19.6], [0.435, 0.5, 15.282], [1.01, 7.913, 23.377], [9.758, 1.366, 23.742], [1.112, 2.745, 16.93], [2.667, 0.211, 20.132], [3.376, 2.155, 18.563], [9.76, 5.249, 22.278], [8.013, 6.657, 21.79], [5.376, 8.543, 17.424], [9.622, 5.125, 20.183], [6.534, 2.261, 15.334], [8.01, 4.131, 21.985], [8.014, 9.38, 21.979], [2.998, 5.381, 20.165], [2.76, 6.618, 23.748], [6.195, 2.258, 19.385], [2.756, 1.364, 23.733], [1.009, 4.132, 21.99], [6.263, 6.615, 23.742], [3.214, 2.907, 16.595], [9.653, 10.469, 20.197], [4.505, 4.128, 21.98], [8.008, 2.66, 23.372], [9.757, 3.808, 23.804], [4.698, 0.636, 19.445], [6.507, 10.473, 20.203], [1.006, 6.66, 21.794], [9.901, 7.39, 19.232], [5.808, 7.356, 14.042], [0.979, 0.107, 17.894], [5.157, 5.92, 12.395], [5.314, 4.117, 19.066], [2.66, 6.899, 16.43], [9.072, 5.676, 16.494], [1.31, 8.483, 15.388], [8.6, 8.01, 15.206], [0.644, 9.071, 19.541], [9.932, 9.321, 14.206], [2.826, 5.651, 13.173], [8.549, 4.443, 13.484], [7.145, 4.156, 16.345], [7.96, 2.348, 13.618], [1.303, 3.734, 19.465], [3.285, 1.192, 15.686], [8.122, 0.624, 17.532], [4.538, 6.671, 17.892], [6.21, 2.543, 12.423]]}, "structure_after_r2SCAN": {"cell_angstrom": [10.5, 10.5, 29.0], "elements": "Si O O Si O O Si O O O O O O O O O O O Si Si O Si O O O O Si Si O O Si O O Si Si O Si O Si Si O O O O Si Si O O O O O O O Si Si O O O Si Si Si O O Si O O O Si O O O Si O O O O Hf O O O O Hf O O O O Hf O O O O O O Hf O Hf O O Hf O O O O Hf Hf Hf Hf Hf O Hf Hf Hf Hf O Hf Hf Hf O Hf O O O O Hf O Hf O O O O O O O O O O Hf O O Hf O Hf O O O Dy O O Lu Dy O O O Lu Dy Dy O Dy Dy O O O O O", "tags": "00100110100011011001000010011011101100100111100001101101110010010111010111121121111211222212122221221222112121112122112211122111221212221122211211111111111111111111", "positions_angstrom": [[9.808, 4.388, 5.991], [6.827, 3.411, 7.785], [9.714, 6.492, 11.979], [0.954, 9.727, 6.439], [6.502, 7.398, 5.443], [4.994, 6.762, 9.795], [3.039, 4.517, 9.172], [2.878, 5.903, 8.347], [8.573, 7.442, 9.787], [0.759, 0.532, 5.453], [5.803, 4.938, 5.995], [9.678, 7.114, 7.447], [7.579, 5.086, 18.078], [4.27, 1.055, 11.488], [9.866, 4.404, 7.606], [3.057, 8.333, 9.256], [9.199, 9.399, 11.986], [4.779, 7.23, 7.28], [6.358, 0.833, 6.427], [8.617, 0.081, 11.118], [8.28, 4.0, 5.597], [10.03, 7.358, 5.883], [0.396, 3.266, 5.498], [7.738, 0.859, 7.325], [4.041, 7.216, 14.443], [0.888, 8.255, 5.757], [6.811, 3.658, 6.189], [9.991, 6.984, 10.47], [2.229, 9.918, 11.171], [4.859, 0.7, 7.143], [0.096, 4.236, 9.008], [2.519, 7.346, 11.762], [9.42, 1.439, 11.805], [3.263, 0.778, 7.577], [5.829, 3.387, 9.055], [3.532, 4.811, 10.743], [3.914, 7.117, 8.623], [10.159, 9.804, 7.461], [5.878, 1.426, 11.257], [6.037, 6.415, 6.638], [4.265, 3.652, 8.604], [6.227, 9.474, 15.194], [6.155, 4.502, 10.199], [1.65, 3.766, 8.981], [5.072, 5.53, 10.84], [0.844, 1.93, 6.304], [7.196, 6.24, 7.797], [6.655, 10.052, 5.446], [10.175, 5.834, 5.317], [1.59, 1.908, 11.21], [0.043, 5.638, 9.766], [2.39, 1.992, 6.866], [0.576, 8.135, 10.214], [2.818, 0.86, 10.759], [7.415, 8.677, 5.84], [6.978, 0.172, 11.306], [9.935, 3.061, 9.903], [3.091, 0.962, 9.171], [9.21, 0.554, 7.972], [8.287, 7.394, 8.215], [0.069, 2.504, 11.281], [6.299, 2.237, 5.582], [8.869, 8.301, 5.196], [2.131, 8.383, 10.625], [10.222, 1.77, 7.503], [6.994, 6.717, 15.319], [5.962, 1.931, 9.708], [8.33, 7.379, 16.087], [7.6, 8.695, 7.482], [9.007, 0.278, 9.551], [2.43, 9.941, 7.107], [9.848, 5.222, 12.977], [7.642, 7.94, 17.499], [4.925, 9.342, 19.02], [5.659, 0.549, 17.32], [6.45, 9.492, 23.495], [10.087, 1.72, 16.463], [1.276, 6.085, 17.246], [2.952, 9.494, 23.497], [3.736, 9.324, 16.509], [-0.094, 3.743, 12.34], [0.541, 4.827, 15.912], [2.389, 8.003, 18.842], [4.697, 7.089, 21.492], [5.193, 4.284, 16.647], [2.622, 4.873, 15.262], [4.695, 3.091, 23.069], [9.948, 7.053, 23.454], [1.199, 9.814, 21.684], [2.949, 4.24, 23.506], [9.486, 3.437, 15.618], [6.446, 1.798, 23.44], [8.69, 0.811, 14.657], [2.949, 10.929, 21.963], [1.191, 1.843, 21.484], [6.451, 10.929, 21.967], [4.695, 1.838, 21.483], [0.572, 5.591, 13.973], [9.95, 10.933, 21.97], [9.95, 9.496, 23.501], [9.971, 2.469, 18.438], [4.7, 9.812, 21.678], [8.199, 1.842, 21.487], [4.7, 8.345, 23.073], [2.303, 10.601, 15.875], [4.283, 7.507, 19.51], [1.196, 3.091, 23.074], [6.973, 0.813, 15.775], [6.444, 4.24, 23.496], [1.166, 6.2, 19.247], [8.298, 6.663, 19.191], [1.503, 2.326, 19.017], [8.202, 8.345, 23.074], [6.281, 6.292, 19.859], [6.447, 5.68, 21.973], [2.947, 5.68, 21.979], [8.238, 1.621, 19.311], [0.716, 0.931, 14.913], [1.199, 8.347, 23.079], [9.947, 1.801, 23.444], [1.369, 3.056, 16.724], [2.848, 0.621, 19.809], [3.617, 2.588, 18.264], [9.949, 5.683, 21.98], [8.202, 7.091, 21.492], [5.584, 8.94, 17.151], [9.809, 5.541, 19.886], [6.78, 2.627, 15.104], [8.2, 4.565, 21.686], [8.203, 9.814, 21.681], [3.172, 5.83, 19.879], [2.949, 7.052, 23.45], [6.406, 2.67, 19.086], [2.945, 1.798, 23.434], [1.198, 4.567, 21.692], [6.452, 7.05, 23.444], [3.481, 3.278, 16.328], [9.848, 10.883, 19.896], [4.694, 4.562, 21.681], [8.197, 3.094, 23.074], [9.946, 4.242, 23.506], [4.893, 1.042, 19.168], [6.7, 10.878, 19.903], [1.195, 7.094, 21.496], [10.115, 7.826, 18.977], [5.944, 7.725, 13.808], [1.159, 0.462, 17.537], [5.228, 5.99, 12.357], [5.568, 4.538, 18.712], [2.826, 7.363, 16.294], [9.286, 6.07, 16.27], [1.544, 8.885, 15.108], [8.972, 8.495, 15.175], [0.88, 9.514, 19.261], [10.19, 9.682, 13.992], [3.009, 5.855, 13.199], [8.421, 4.846, 13.59], [7.405, 4.597, 15.979], [8.201, 2.653, 13.45], [1.473, 4.167, 19.177], [3.561, 1.604, 15.368], [8.312, 0.963, 17.285], [4.757, 7.081, 17.597], [6.407, 2.478, 12.306]]}, "notes_on_the_results": {"known_limit": "Where our DFT code holds a lanthanide's 4f shell in the core, it uses pslibrary's PAW files with an added f projector. That projector was set by agreement with VASP, so a repeat in VASP isn't wholly independent. "}, "run_times": ["melt and quench of 2 cells with the learned potential PET-MAD, 64 runs (164 atoms): 1,991 to 6,834 s each on 4 vCPUs (AMD EPYC, Intel Xeon).", "r²SCAN relaxation in our DFT code, 128 runs (164 atoms): 151 to 884 s each on 16 vCPUs (AMD EPYC, Intel Xeon).", "HSE06 single point in our DFT code, 4 runs (164 atoms): 485 to 964 s each on 16 vCPUs (AMD EPYC, Intel Xeon)."]}